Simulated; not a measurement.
{"formula": "ScMo", "space_group": "Imma", "property": "orbital make-up of the electronic states", "method": {"name": "r²SCAN, with Löwdin's projections of the states", "program": "our DFT code", "known_error": "In our tests on 61 crystals, our DFT code and VASP agreed within 0.05 eV on a centre and 1 point on a share nine times in ten, but another choice of orbitals often changes a share by 10 to 60% of itself, and typically moves a centre by 0.1 eV, or by 0.3 for an early metal's d and 0.7 for a metal's p."}, "notes": ["Our DFT code projects the states on free atoms' orbitals, made orthogonal by Löwdin's method, and our own script averages over energy, so counts and shares are approximate.", "A shell's centre is the mean energy of the middle 80% of its filled states, over all its element's atoms, and its marks are the means around their 10% and 90% points. Its count includes its share of the bonds, so a formally empty shell has one too.", "Energies are from the Fermi level, and states are counted down to −17 eV. A shell may have gaps between its marks, so its centre is a mean and needn't be a level. Weight in a distant band can pull a mark far out, and the centre too.", "Densities of states are of both spins, and are converged to about 5%, except beside narrow peaks and in dips. Those at the Fermi level are averaged over about 0.1 eV, so beside a steep edge they take in its tail.", "The rest of the states lies in shells that aren't named, such as most elements' outer s, or in no orbital, as between the atoms. Most metals' empty p shells aren't projected on, so their neighbours' counts and shares take in part of that weight.", "The d shell of Sc is wide enough to take in part of the neighbours' states, so its weight in the filled states and at the Fermi level can be too high."], "caution": "The crystal's structure or ground state is in some doubt; see the notes after the results.", "structure": {"cell": {"a": 3.327, "b": 4.845, "c": 9.515}, "sites": [["Sc", "4e", 0, 0.25, 0.1108], ["Mo", "4e", 0, 0.25, 0.6559]], "relaxed_in": "r²SCAN", "starting_structure": "a calculated one from the Alexandria database"}, "values": {"filled_shells": {"Sc 3d": {"electrons_per_atom": 1.8, "centre_eV": -1.49, "lower_mark_eV": -3.0, "upper_mark_eV": -0.2}, "Mo 4d": {"electrons_per_atom": 5.4, "centre_eV": -2.02, "lower_mark_eV": -3.4, "upper_mark_eV": -0.6}}, "states_at_the_fermi_level_per_eV_per_atom": 0.98, "mean_states_per_eV_per_atom_in_ranges_from_the_fermi_level": {"−1.5 to 0 eV": 1.03, "−0.3 to 0 eV": 0.95, "0 to 0.3 eV": 0.92, "0 to 1.5 eV": 0.89}, "shares_at_the_fermi_level_percent": {"Mo 4d": 44, "Sc 3d": 39, "the rest": 16}, "states_at_the_fermi_level_per_eV_per_atom_of_its_element": {"Sc 3d": 0.77, "Mo 4d": 0.87}}, "ground_state": {"method": "r²SCAN", "program": "our DFT code", "energy_above_hull_meV_per_atom": 67, "magnetic_order": "none"}, "notes_on_the_results": {"notes": ["Within 1.5 eV of the Fermi level the density of states, per eV and atom and averaged over about 0.1 eV, is highest (1.35) at −0.90 eV. Within 1.5 eV of the Fermi level it is lowest (0.62) at −0.55 eV.", "The remaining notes are on the crystal's structure and ground state.", "Another structure of this formula, one from Alexandria in space group P4/nmm, lies 48 meV per atom below the crystal."]}, "run_times": {"this_property": ["Our DFT code, r²SCAN single point with density of states (4 atoms, 11×11×11 k-mesh, 21×21×21 k-mesh for the density of states): 14 s on 16 vCPUs (AMD EPYC)."]}}